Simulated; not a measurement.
{"material": "amorphous P₀.₉Ca₀.₁O₂.₃₅ on GaN", "family": "amorphous insulators on GaN and silicon carbide", "design": {"channel": "GaN", "host": "P", "guest": "Ca", "share": 0.1, "nitrogen": 0}, "what": "one periodic stack of amorphous P₀.₉Ca₀.₁O₂.₃₅ and GaN(0001), with two interfaces", "formula": "Ca3Ga120H18N120O87P30", "method": "Quenched from the melt with the learned potential PET-MAD, and partly relaxed in r²SCAN with the channel's inner planes held. The barriers use this stack's line-up, HSE06 edges for the channel, and dielectric-dependent PBE0 edges for the vibrating glass. The channel is two mirrored halves, whose backs are capped with hydrogen and face each other across a gap.", "check_against_measurements": {"summary": "Barriers for holes were compared with 18 photoemission values from three groups, mostly of simple oxides on GaN. A change of insulator within one group's values was 0.63 eV off, against 1.03 eV for predicting no change, but among the metal oxides alone it was hardly better than predicting no change. Barriers for electrons failed the same check (1.6 eV off, no better than no change), and oxynitrides, the interface's own dipole and the other properties are unchecked.", "properties": {"barrier for holes": {"bar": "missed, with an error in a change of 0.63 eV, where 0.5 was allowed and predicting no change gives 1.03", "least_change_taken_as_resolved": "0.65 eV"}}, "failed": {"barrier for electrons": "an error in a change of 1.63 eV, against a bar of 0.50 and 1.60 for predicting no change"}}, "known_limit": "Against 12 measured cases on GaN and SiC, ten of this method's conduction edges were within about 0.8 eV, as often high as low. MgO's was about 3 eV too low, and that of an oxide of Al and Ti 1.5 eV too high. So a change in the barrier for electrons between insulators was no better than predicting none.", "caveats": ["By our own rule, a cell is partly crystallised if its cations' strongest Bragg peak is over half a perfect crystal's. Glassy ones have 0.15 to 0.4 of it, and some lie between.", "The hybrid's gaps of these glasses can miss those of real films by about 2 eV either way. Silica's is 9.9 eV against a measured 8.9 (Afanas'ev and Stesmans, 2000), and MgO's barriers on GaN are 2.3 eV for holes and 0.1 for electrons, against a measured 1.2 and 2.8 (Supardan and colleagues, 2019)."], "quench_ps": 14.1, "partly_crystallised": false, "strongest_bragg_peak_of_the_cations": 0.241, "barriers_ev": {"electrons": 4.466, "holes": 1.333}, "r2scan_gap_at_one_k_point_ev": 1.116, "largest_force_left_ev_angstrom": 0.256, "structure_from_learned_potential": {"lattice_angstrom": [[9.567, 5.524, 0.0], [-9.567, 5.524, 0.0], [0.0, 0.0, 49.915]], "sites_fractional": [["Ga", 0.0084, 0.5041, 0.559], ["Ga", 0.1692, 0.836, 0.5599], ["Ga", 0.0054, 0.9999, 0.562], ["Ga", 0.1701, 0.3319, 0.5613], ["Ga", 0.3407, 0.6694, 0.5626], ["Ga", 0.3352, 0.1667, 0.5607], ["Ga", 0.5011, 0.4928, 0.5661], ["Ga", 0.6698, 0.8343, 0.5616], ["Ga", 0.5053, 0.0009, 0.561], ["Ga", 0.6635, 0.3289, 0.5602], ["Ga", 0.8278, 0.6556, 0.5661], ["Ga", 0.8406, 0.1775, 0.5635], ["N", 0.1756, 0.6719, 0.5491], ["N", 0.3392, 0.0018, 0.549], ["N", 0.167, 0.1638, 0.5479], ["N", 0.3367, 0.5021, 0.55], ["N", 0.504, 0.8338, 0.5481], ["N", 0.5002, 0.3334, 0.5483], ["N", 0.6664, 0.6643, 0.5515], ["N", 0.8384, 0.0062, 0.5517], ["N", 0.6724, 0.1652, 0.5487], ["N", 0.8365, 0.4977, 0.5495], ["N", 0.9967, 0.8288, 0.5488], ["N", 0.0052, 0.3344, 0.5485], ["Ga", 0.1689, 0.6678, 0.5097], ["Ga", 0.3345, 0.0008, 0.5098], ["Ga", 0.1664, 0.1659, 0.5096], ["Ga", 0.3346, 0.5006, 0.5109], ["Ga", 0.5002, 0.8329, 0.5098], ["Ga", 0.4997, 0.3343, 0.5099], ["Ga", 0.6665, 0.6651, 0.5115], ["Ga", 0.8343, 0.0013, 0.511], ["Ga", 0.6678, 0.1664, 0.5099], ["Ga", 0.8335, 0.5009, 0.5103], ["Ga", 0.9984, 0.8322, 0.5104], ["Ga", 0.0006, 0.3325, 0.5097], ["N", 0.0, 0.5, 0.4973], ["N", 0.1667, 0.8333, 0.4973], ["N", 0.0, 0.0, 0.4973], ["N", 0.1667, 0.3333, 0.4973], ["N", 0.3333, 0.6667, 0.4973], ["N", 0.3333, 0.1667, 0.4973], ["N", 0.5, 0.5, 0.4973], ["N", 0.6667, 0.8333, 0.4973], ["N", 0.5, 0.0, 0.4973], ["N", 0.6667, 0.3333, 0.4973], ["N", 0.8333, 0.6667, 0.4973], ["N", 0.8333, 0.1667, 0.4973], ["Ga", 0.0, 0.5, 0.458], ["Ga", 0.1667, 0.8333, 0.458], ["Ga", 0.0, 0.0, 0.458], ["Ga", 0.1667, 0.3333, 0.458], ["Ga", 0.3333, 0.6667, 0.458], ["Ga", 0.3333, 0.1667, 0.458], ["Ga", 0.5, 0.5, 0.458], ["Ga", 0.6667, 0.8333, 0.458], ["Ga", 0.5, 0.0, 0.458], ["Ga", 0.6667, 0.3333, 0.458], ["Ga", 0.8333, 0.6667, 0.458], ["Ga", 0.8333, 0.1667, 0.458], ["N", 0.1667, 0.6667, 0.4452], ["N", 0.3333, 1.0, 0.4452], ["N", 0.1667, 0.1667, 0.4452], ["N", 0.3333, 0.5, 0.4452], ["N", 0.5, 0.8333, 0.4452], ["N", 0.5, 0.3333, 0.4452], ["N", 0.6667, 0.6667, 0.4452], ["N", 0.8333, 1.0, 0.4452], ["N", 0.6667, 0.1667, 0.4452], ["N", 0.8333, 0.5, 0.4452], ["N", 0.0, 0.8333, 0.4452], ["N", 1.0, 0.3333, 0.4452], ["Ga", 0.1667, 0.6667, 0.406], ["Ga", 0.3333, 1.0, 0.406], ["Ga", 0.1667, 0.1667, 0.406], ["Ga", 0.3333, 0.5, 0.406], ["Ga", 0.5, 0.8333, 0.406], ["Ga", 0.5, 0.3333, 0.406], ["Ga", 0.6667, 0.6667, 0.406], ["Ga", 0.8333, 1.0, 0.406], ["Ga", 0.6667, 0.1667, 0.406], ["Ga", 0.8333, 0.5, 0.406], ["Ga", 0.0, 0.8333, 0.406], ["Ga", 1.0, 0.3333, 0.406], ["N", 0.0, 0.5, 0.3932], ["N", 0.1667, 0.8333, 0.3932], ["N", 0.0, 0.0, 0.3932], ["N", 0.1667, 0.3333, 0.3932], ["N", 0.3333, 0.6667, 0.3932], ["N", 0.3333, 0.1667, 0.3932], ["N", 0.5, 0.5, 0.3932], ["N", 0.6667, 0.8333, 0.3932], ["N", 0.5, 0.0, 0.3932], ["N", 0.6667, 0.3333, 0.3932], ["N", 0.8333, 0.6667, 0.3932], ["N", 0.8333, 0.1667, 0.3932], ["Ga", 0.0, 0.5, 0.354], ["Ga", 0.1667, 0.8333, 0.354], ["Ga", 0.0, 0.0, 0.354], ["Ga", 0.1667, 0.3333, 0.354], ["Ga", 0.3333, 0.6667, 0.354], ["Ga", 0.3333, 0.1667, 0.354], ["Ga", 0.5, 0.5, 0.354], ["Ga", 0.6667, 0.8333, 0.354], ["Ga", 0.5, 0.0, 0.354], ["Ga", 0.6667, 0.3333, 0.354], ["Ga", 0.8333, 0.6667, 0.354], ["Ga", 0.8333, 0.1667, 0.354], ["N", 0.1667, 0.6667, 0.3412], ["N", 0.3333, 1.0, 0.3412], ["N", 0.1667, 0.1667, 0.3412], ["N", 0.3333, 0.5, 0.3412], ["N", 0.5, 0.8333, 0.3412], ["N", 0.5, 0.3333, 0.3412], ["N", 0.6667, 0.6667, 0.3412], ["N", 0.8333, 1.0, 0.3412], ["N", 0.6667, 0.1667, 0.3412], ["N", 0.8333, 0.5, 0.3412], ["N", 0.0, 0.8333, 0.3412], ["N", 1.0, 0.3333, 0.3412], ["H", 0.3333, 1.0, 0.3207], ["H", 0.1667, 0.1667, 0.3207], ["H", 0.3333, 0.5, 0.3207], ["H", 0.5, 0.8333, 0.3207], ["H", 0.6667, 0.6667, 0.3207], ["H", 0.6667, 0.1667, 0.3207], ["H", 0.8333, 0.5, 0.3207], ["H", 0.0, 0.8333, 0.3207], ["H", 1.0, 0.3333, 0.3207], ["Ga", 0.0044, 0.4973, 0.0002], ["Ga", 0.1626, 0.8315, 0.9991], ["Ga", 0.0037, 0.9998, 0.0025], ["Ga", 0.1664, 0.3309, 0.0011], ["Ga", 0.3367, 0.6684, 0.0014], ["Ga", 0.3383, 0.1675, 0.0013], ["Ga", 0.4999, 0.494, 0.0001], ["Ga", 0.6655, 0.8306, 0.0006], ["Ga", 0.4988, 0.9962, 0.9999], ["Ga", 0.6665, 0.3331, 0.0011], ["Ga", 0.8373, 0.6673, 0.9997], ["Ga", 0.8315, 0.1633, 0.001], ["N", 0.1681, 0.667, 0.0124], ["N", 0.3318, 0.9955, 0.0121], ["N", 0.1714, 0.1683, 0.0136], ["N", 0.3343, 0.4993, 0.0124], ["N", 0.5023, 0.8336, 0.0144], ["N", 0.5024, 0.3329, 0.015], ["N", 0.6674, 0.6639, 0.0117], ["N", 0.8331, 0.9976, 0.0126], ["N", 0.6651, 0.1641, 0.0124], ["N", 0.8377, 0.4993, 0.012], ["N", 1.0, 0.8327, 0.014], ["N", 0.9978, 0.3284, 0.0133], ["Ga", 0.167, 0.6673, 0.0518], ["Ga", 0.333, 0.999, 0.0516], ["Ga", 0.1681, 0.1674, 0.0525], ["Ga", 0.334, 0.5001, 0.0519], ["Ga", 0.5004, 0.8337, 0.0526], ["Ga", 0.5003, 0.3335, 0.0529], ["Ga", 0.6668, 0.666, 0.0515], ["Ga", 0.833, 0.9995, 0.0522], ["Ga", 0.6659, 0.1661, 0.0519], ["Ga", 0.8341, 0.5001, 0.0517], ["Ga", 0.0002, 0.8329, 0.0525], ["Ga", 0.9997, 0.3329, 0.0523], ["N", 0.0, 0.5, 0.0649], ["N", 0.1667, 0.8333, 0.0649], ["N", 0.0, 0.0, 0.0649], ["N", 0.1667, 0.3333, 0.0649], ["N", 0.3333, 0.6667, 0.0649], ["N", 0.3333, 0.1667, 0.0649], ["N", 0.5, 0.5, 0.0649], ["N", 0.6667, 0.8333, 0.0649], ["N", 0.5, 0.0, 0.0649], ["N", 0.6667, 0.3333, 0.0649], ["N", 0.8333, 0.6667, 0.0649], ["N", 0.8333, 0.1667, 0.0649], ["Ga", 0.0, 0.5, 0.1041], ["Ga", 0.1667, 0.8333, 0.1041], ["Ga", 0.0, 0.0, 0.1041], ["Ga", 0.1667, 0.3333, 0.1041], ["Ga", 0.3333, 0.6667, 0.1041], ["Ga", 0.3333, 0.1667, 0.1041], ["Ga", 0.5, 0.5, 0.1041], ["Ga", 0.6667, 0.8333, 0.1041], ["Ga", 0.5, 0.0, 0.1041], ["Ga", 0.6667, 0.3333, 0.1041], ["Ga", 0.8333, 0.6667, 0.1041], ["Ga", 0.8333, 0.1667, 0.1041], ["N", 0.1667, 0.6667, 0.1169], ["N", 0.3333, 1.0, 0.1169], ["N", 0.1667, 0.1667, 0.1169], ["N", 0.3333, 0.5, 0.1169], ["N", 0.5, 0.8333, 0.1169], ["N", 0.5, 0.3333, 0.1169], ["N", 0.6667, 0.6667, 0.1169], ["N", 0.8333, 1.0, 0.1169], ["N", 0.6667, 0.1667, 0.1169], ["N", 0.8333, 0.5, 0.1169], ["N", 0.0, 0.8333, 0.1169], ["N", 1.0, 0.3333, 0.1169], ["Ga", 0.1667, 0.6667, 0.1561], ["Ga", 0.3333, 1.0, 0.1561], ["Ga", 0.1667, 0.1667, 0.1561], ["Ga", 0.3333, 0.5, 0.1561], ["Ga", 0.5, 0.8333, 0.1561], ["Ga", 0.5, 0.3333, 0.1561], ["Ga", 0.6667, 0.6667, 0.1561], ["Ga", 0.8333, 1.0, 0.1561], ["Ga", 0.6667, 0.1667, 0.1561], ["Ga", 0.8333, 0.5, 0.1561], ["Ga", 0.0, 0.8333, 0.1561], ["Ga", 1.0, 0.3333, 0.1561], ["N", 0.0, 0.5, 0.1689], ["N", 0.1667, 0.8333, 0.1689], ["N", 0.0, 0.0, 0.1689], ["N", 0.1667, 0.3333, 0.1689], ["N", 0.3333, 0.6667, 0.1689], ["N", 0.3333, 0.1667, 0.1689], ["N", 0.5, 0.5, 0.1689], ["N", 0.6667, 0.8333, 0.1689], ["N", 0.5, 0.0, 0.1689], ["N", 0.6667, 0.3333, 0.1689], ["N", 0.8333, 0.6667, 0.1689], ["N", 0.8333, 0.1667, 0.1689], ["Ga", 0.0, 0.5, 0.2081], ["Ga", 0.1667, 0.8333, 0.2081], ["Ga", 0.0, 0.0, 0.2081], ["Ga", 0.1667, 0.3333, 0.2081], ["Ga", 0.3333, 0.6667, 0.2081], ["Ga", 0.3333, 0.1667, 0.2081], ["Ga", 0.5, 0.5, 0.2081], ["Ga", 0.6667, 0.8333, 0.2081], ["Ga", 0.5, 0.0, 0.2081], ["Ga", 0.6667, 0.3333, 0.2081], ["Ga", 0.8333, 0.6667, 0.2081], ["Ga", 0.8333, 0.1667, 0.2081], ["N", 0.1667, 0.6667, 0.221], ["N", 0.3333, 1.0, 0.221], ["N", 0.1667, 0.1667, 0.221], ["N", 0.3333, 0.5, 0.221], ["N", 0.5, 0.8333, 0.221], ["N", 0.5, 0.3333, 0.221], ["N", 0.6667, 0.6667, 0.221], ["N", 0.8333, 1.0, 0.221], ["N", 0.6667, 0.1667, 0.221], ["N", 0.8333, 0.5, 0.221], ["N", 0.0, 0.8333, 0.221], ["N", 1.0, 0.3333, 0.221], ["H", 0.3333, 1.0, 0.2414], ["H", 0.1667, 0.1667, 0.2414], ["H", 0.3333, 0.5, 0.2414], ["H", 0.5, 0.8333, 0.2414], ["H", 0.6667, 0.6667, 0.2414], ["H", 0.6667, 0.1667, 0.2414], ["H", 0.8333, 0.5, 0.2414], ["H", 0.0, 0.8333, 0.2414], ["H", 1.0, 0.3333, 0.2414], ["O", 0.3805, 0.1873, 0.9655], ["P", 0.5025, 0.8283, 0.9539], ["O", 0.5912, 0.1122, 0.651], ["O", 0.5477, 0.7187, 0.7971], ["O", 0.7626, 0.0282, 0.6653], ["O", 0.3886, 0.2955, 0.7424], ["O", 0.2296, 0.4828, 0.7321], ["O", 0.7389, 0.1333, 0.9147], ["O", 0.7812, 0.1038, 0.7142], ["O", 0.4389, 0.0734, 0.8571], ["O", 0.6243, 0.2304, 0.822], ["O", 0.4948, 0.8232, 0.9224], ["P", 0.6514, 0.3502, 0.8015], ["P", 0.0272, 0.0245, 0.9365], ["O", 0.4625, 0.6999, 0.8792], ["O", 0.6429, 0.5084, 0.7507], ["O", 0.9979, 0.6533, 0.9252], ["O", 0.1472, 0.1328, 0.9218], ["P", 0.0332, 0.8524, 0.6077], ["P", 0.7444, 0.1023, 0.8824], ["O", 0.9101, 0.2641, 0.805], ["P", 0.5343, 0.4215, 0.8412], ["O", 0.248, 0.5691, 0.6613], ["P", 0.3516, 0.6187, 0.7257], ["O", 0.3747, 0.697, 0.9647], ["O", 0.1212, 0.8284, 0.6853], ["P", 0.1592, 0.6033, 0.7868], ["P", 0.835, 0.1104, 0.7462], ["Ca", 0.4084, 0.1604, 0.6506], ["O", 0.5141, 0.9747, 0.5979], ["O", 0.0843, 0.6517, 0.6503], ["O", 0.3191, 0.7434, 0.7237], ["P", 0.3627, 0.5225, 0.6727], ["O", 0.7326, 0.9894, 0.761], ["O", 0.2818, 0.2666, 0.6385], ["O", 0.9873, 0.1628, 0.7445], ["O", 0.5327, 0.8613, 0.6398], ["O", 0.4962, 0.3206, 0.9236], ["O", 0.1661, 0.8592, 0.5969], ["P", 0.5153, 0.8443, 0.6079], ["O", 0.8924, 0.043, 0.9294], ["O", 0.7936, 0.402, 0.7886], ["O", 0.7434, 0.8567, 0.7045], ["O", 0.0421, 0.4898, 0.9641], ["Ca", 0.1867, 0.2554, 0.7222], ["O", 0.2186, 0.5067, 0.9271], ["O", 0.4995, 0.9598, 0.963], ["O", 0.9044, 0.7153, 0.6008], ["O", 0.6456, 0.8403, 0.5987], ["O", 0.6975, 0.796, 0.9042], ["P", 0.5786, 0.8104, 0.8969], ["P", 0.3003, 0.8356, 0.7463], ["O", 0.9841, 0.8735, 0.9286], ["P", 0.5067, 0.3223, 0.9532], ["O", 0.4299, 0.4673, 0.7784], ["O", 0.4173, 0.4377, 0.5995], ["P", 0.5706, 0.1994, 0.853], ["P", 0.6058, 0.993, 0.6588], ["O", 0.1281, 0.8281, 0.963], ["O", 0.8697, 0.2471, 0.601], ["O", 0.5609, 0.9328, 0.6885], ["O", 0.3437, 0.5771, 0.8365], ["P", 0.9347, 0.3913, 0.6135], ["O", 0.8273, 0.2537, 0.7554], ["P", 0.1077, 0.4252, 0.9465], ["O", 0.1604, 0.2892, 0.5973], ["P", 0.897, 0.3347, 0.7817], ["O", 0.1489, 0.3342, 0.9641], ["P", 0.445, 0.6176, 0.7792], ["P", 0.09, 0.5194, 0.6632], ["O", 0.4679, 0.6683, 0.7481], ["P", 0.5034, 0.4018, 0.7589], ["P", 0.2948, 0.2959, 0.6093], ["O", 0.825, 0.4324, 0.6228], ["O", 0.1204, 0.0303, 0.7098], ["O", 0.9796, 0.3061, 0.9281], ["O", 0.0482, 0.852, 0.6397], ["O", 0.5919, 0.3475, 0.8621], ["O", 0.4888, 0.4483, 0.9641], ["O", 0.3991, 0.3193, 0.8307], ["O", 0.2962, 0.902, 0.6469], ["O", 0.1249, 0.6298, 0.8132], ["O", 0.6378, 0.8337, 0.9634], ["P", 0.2095, 0.9687, 0.7045], ["O", 0.3196, 0.1779, 0.597], ["O", 0.8098, 0.1556, 0.9632], ["O", 0.3801, 0.7112, 0.6003], ["O", 0.4745, 0.5723, 0.6532], ["O", 0.6121, 0.9515, 0.8808], ["O", 0.5882, 0.3712, 0.6383], ["O", 0.0196, 0.4749, 0.6888], ["O", 0.0157, 0.4021, 0.6403], ["O", 0.6442, 0.337, 0.9646], ["O", 0.2809, 0.3821, 0.6849], ["P", 0.6669, 0.3934, 0.6133], ["O", 0.2095, 0.8872, 0.7313], ["O", 0.0169, 0.9768, 0.5997], ["O", 0.6991, 0.2023, 0.8687], ["O", 0.8642, 0.6902, 0.9636], ["O", 0.032, 0.0356, 0.9668], ["O", 0.3335, 0.44, 0.8796], ["O", 0.6214, 0.263, 0.5956], ["O", 0.5565, 0.5574, 0.8544], ["O", 0.8799, 0.125, 0.8746], ["O", 0.3512, 0.0573, 0.6931], ["Ca", 0.311, 0.3567, 0.9185], ["O", 0.5295, 0.2999, 0.7823], ["P", 0.404, 0.5585, 0.8607], ["P", 0.9947, 0.748, 0.9449], ["P", 0.7215, 0.9697, 0.6965], ["O", 0.0324, 0.4712, 0.7718], ["O", 0.2845, 0.5751, 0.7838], ["O", 0.6609, 0.4722, 0.8193], ["O", 0.0404, 0.5079, 0.5957], ["P", 0.8574, 0.1598, 0.935], ["O", 0.4257, 0.939, 0.7596], ["P", 0.1505, 0.8136, 0.6552], ["O", 0.4254, 0.6331, 0.6987], ["O", 0.6807, 0.5055, 0.5932], ["O", 0.1841, 0.7191, 0.765]]}, "structure_after_r2scan": {"lattice_angstrom": [[9.567, 5.524, 0.0], [-9.567, 5.524, 0.0], [0.0, 0.0, 49.915]], "sites_fractional": [["Ga", 0.0056, 0.5029, 0.5592], ["Ga", 0.1676, 0.835, 0.56], ["Ga", 0.0032, 0.998, 0.5625], ["Ga", 0.1677, 0.3308, 0.5613], ["Ga", 0.3379, 0.6674, 0.5622], ["Ga", 0.3323, 0.1661, 0.5608], ["Ga", 0.5007, 0.4907, 0.5672], ["Ga", 0.6664, 0.8332, 0.562], ["Ga", 0.5029, 0.0007, 0.5611], ["Ga", 0.6602, 0.327, 0.5598], ["Ga", 0.8262, 0.6558, 0.5648], ["Ga", 0.8382, 0.1763, 0.5632], ["N", 0.1727, 0.6702, 0.5491], ["N", 0.3368, 0.0013, 0.5491], ["N", 0.1638, 0.1621, 0.5479], ["N", 0.3353, 0.5004, 0.5501], ["N", 0.5017, 0.8334, 0.5481], ["N", 0.4972, 0.3322, 0.5482], ["N", 0.664, 0.6641, 0.5514], ["N", 0.8362, 0.0045, 0.5519], ["N", 0.67, 0.1637, 0.5485], ["N", 0.8337, 0.4962, 0.5494], ["N", 0.9959, 0.8286, 0.5486], ["N", 0.0034, 0.3341, 0.5485], ["Ga", 0.1686, 0.6677, 0.5098], ["Ga", 0.3343, 0.0009, 0.51], ["Ga", 0.166, 0.1657, 0.5097], ["Ga", 0.3345, 0.5004, 0.5111], ["Ga", 0.5001, 0.8331, 0.5098], ["Ga", 0.499, 0.3343, 0.51], ["Ga", 0.6657, 0.6652, 0.5115], ["Ga", 0.8341, 0.001, 0.5111], ["Ga", 0.6674, 0.166, 0.5098], ["Ga", 0.8332, 0.5006, 0.5102], ["Ga", 0.9986, 0.8326, 0.5102], ["Ga", 0.0006, 0.3326, 0.5097], ["N", 0.0, 0.5, 0.4973], ["N", 0.1667, 0.8333, 0.4973], ["N", 0.0, 0.0, 0.4973], ["N", 0.1667, 0.3333, 0.4973], ["N", 0.3333, 0.6667, 0.4973], ["N", 0.3333, 0.1667, 0.4973], ["N", 0.5, 0.5, 0.4973], ["N", 0.6667, 0.8333, 0.4973], ["N", 0.5, 0.0, 0.4973], ["N", 0.6667, 0.3333, 0.4973], ["N", 0.8333, 0.6667, 0.4973], ["N", 0.8333, 0.1667, 0.4973], ["Ga", 0.0, 0.5, 0.458], ["Ga", 0.1667, 0.8333, 0.458], ["Ga", 0.0, 0.0, 0.458], ["Ga", 0.1667, 0.3333, 0.458], ["Ga", 0.3333, 0.6667, 0.458], ["Ga", 0.3333, 0.1667, 0.458], ["Ga", 0.5, 0.5, 0.458], ["Ga", 0.6667, 0.8333, 0.458], ["Ga", 0.5, 0.0, 0.458], ["Ga", 0.6667, 0.3333, 0.458], ["Ga", 0.8333, 0.6667, 0.458], ["Ga", 0.8333, 0.1667, 0.458], ["N", 0.1667, 0.6667, 0.4452], ["N", 0.3333, 1.0, 0.4452], ["N", 0.1667, 0.1667, 0.4452], ["N", 0.3333, 0.5, 0.4452], ["N", 0.5, 0.8333, 0.4452], ["N", 0.5, 0.3333, 0.4452], ["N", 0.6667, 0.6667, 0.4452], ["N", 0.8333, 1.0, 0.4452], ["N", 0.6667, 0.1667, 0.4452], ["N", 0.8333, 0.5, 0.4452], ["N", 0.0, 0.8333, 0.4452], ["N", 1.0, 0.3333, 0.4452], ["Ga", 0.1667, 0.6667, 0.406], ["Ga", 0.3333, 1.0, 0.406], ["Ga", 0.1667, 0.1667, 0.406], ["Ga", 0.3333, 0.5, 0.406], ["Ga", 0.5, 0.8333, 0.406], ["Ga", 0.5, 0.3333, 0.406], ["Ga", 0.6667, 0.6667, 0.406], ["Ga", 0.8333, 1.0, 0.406], ["Ga", 0.6667, 0.1667, 0.406], ["Ga", 0.8333, 0.5, 0.406], ["Ga", 0.0, 0.8333, 0.406], ["Ga", 1.0, 0.3333, 0.406], ["N", 0.0, 0.5, 0.3932], ["N", 0.1667, 0.8333, 0.3932], ["N", 0.0, 0.0, 0.3932], ["N", 0.1667, 0.3333, 0.3932], ["N", 0.3333, 0.6667, 0.3932], ["N", 0.3333, 0.1667, 0.3932], ["N", 0.5, 0.5, 0.3932], ["N", 0.6667, 0.8333, 0.3932], ["N", 0.5, 0.0, 0.3932], ["N", 0.6667, 0.3333, 0.3932], ["N", 0.8333, 0.6667, 0.3932], ["N", 0.8333, 0.1667, 0.3932], ["Ga", 0.0, 0.5, 0.354], ["Ga", 0.1667, 0.8333, 0.354], ["Ga", 0.0, 0.0, 0.354], ["Ga", 0.1667, 0.3333, 0.354], ["Ga", 0.3333, 0.6667, 0.354], ["Ga", 0.3333, 0.1667, 0.354], ["Ga", 0.5, 0.5, 0.354], ["Ga", 0.6667, 0.8333, 0.354], ["Ga", 0.5, 0.0, 0.354], ["Ga", 0.6667, 0.3333, 0.354], ["Ga", 0.8333, 0.6667, 0.354], ["Ga", 0.8333, 0.1667, 0.354], ["N", 0.1667, 0.6667, 0.3412], ["N", 0.3333, 1.0, 0.3412], ["N", 0.1667, 0.1667, 0.3412], ["N", 0.3333, 0.5, 0.3412], ["N", 0.5, 0.8333, 0.3412], ["N", 0.5, 0.3333, 0.3412], ["N", 0.6667, 0.6667, 0.3412], ["N", 0.8333, 1.0, 0.3412], ["N", 0.6667, 0.1667, 0.3412], ["N", 0.8333, 0.5, 0.3412], ["N", 0.0, 0.8333, 0.3412], ["N", 1.0, 0.3333, 0.3412], ["H", 0.3333, 1.0, 0.3207], ["H", 0.1667, 0.1667, 0.3207], ["H", 0.3333, 0.5, 0.3207], ["H", 0.5, 0.8333, 0.3207], ["H", 0.6667, 0.6667, 0.3207], ["H", 0.6667, 0.1667, 0.3207], ["H", 0.8333, 0.5, 0.3207], ["H", 0.0, 0.8333, 0.3207], ["H", 1.0, 0.3333, 0.3207], ["Ga", 0.0032, 0.5, 0.0002], ["Ga", 0.1597, 0.8336, 0.9984], ["Ga", 0.0015, 0.0021, 0.0019], ["Ga", 0.165, 0.3336, 0.0007], ["Ga", 0.3355, 0.6714, 0.0012], ["Ga", 0.3367, 0.17, 0.0008], ["Ga", 0.4981, 0.4966, 0.0002], ["Ga", 0.6638, 0.8332, 0.0], ["Ga", 0.4977, 0.9994, 0.0004], ["Ga", 0.6651, 0.3355, 0.0006], ["Ga", 0.8347, 0.6704, 0.9998], ["Ga", 0.8304, 0.166, 0.0011], ["N", 0.1669, 0.6702, 0.0123], ["N", 0.3295, 0.9977, 0.0118], ["N", 0.1699, 0.1705, 0.0132], ["N", 0.3327, 0.5019, 0.0124], ["N", 0.5013, 0.8361, 0.0144], ["N", 0.5012, 0.335, 0.0149], ["N", 0.665, 0.6667, 0.0119], ["N", 0.8312, 0.9995, 0.0125], ["N", 0.6642, 0.1673, 0.0126], ["N", 0.8363, 0.5022, 0.0118], ["N", 0.9988, 0.8358, 0.0139], ["N", 0.9971, 0.3312, 0.0134], ["Ga", 0.1669, 0.6679, 0.0517], ["Ga", 0.3324, 0.9992, 0.0515], ["Ga", 0.1679, 0.1677, 0.0522], ["Ga", 0.3337, 0.5003, 0.0519], ["Ga", 0.5004, 0.8339, 0.0526], ["Ga", 0.5001, 0.3336, 0.0528], ["Ga", 0.6664, 0.6666, 0.0515], ["Ga", 0.8326, 0.9995, 0.052], ["Ga", 0.6658, 0.1667, 0.0519], ["Ga", 0.8338, 0.5004, 0.0516], ["Ga", 0.0002, 0.8334, 0.0524], ["Ga", 0.9997, 0.3331, 0.0523], ["N", 0.0, 0.5, 0.0649], ["N", 0.1667, 0.8333, 0.0649], ["N", 0.0, 0.0, 0.0649], ["N", 0.1667, 0.3333, 0.0649], ["N", 0.3333, 0.6667, 0.0649], ["N", 0.3333, 0.1667, 0.0649], ["N", 0.5, 0.5, 0.0649], ["N", 0.6667, 0.8333, 0.0649], ["N", 0.5, 0.0, 0.0649], ["N", 0.6667, 0.3333, 0.0649], ["N", 0.8333, 0.6667, 0.0649], ["N", 0.8333, 0.1667, 0.0649], ["Ga", 0.0, 0.5, 0.1041], ["Ga", 0.1667, 0.8333, 0.1041], ["Ga", 0.0, 0.0, 0.1041], ["Ga", 0.1667, 0.3333, 0.1041], ["Ga", 0.3333, 0.6667, 0.1041], ["Ga", 0.3333, 0.1667, 0.1041], ["Ga", 0.5, 0.5, 0.1041], ["Ga", 0.6667, 0.8333, 0.1041], ["Ga", 0.5, 0.0, 0.1041], ["Ga", 0.6667, 0.3333, 0.1041], ["Ga", 0.8333, 0.6667, 0.1041], ["Ga", 0.8333, 0.1667, 0.1041], ["N", 0.1667, 0.6667, 0.1169], ["N", 0.3333, 1.0, 0.1169], ["N", 0.1667, 0.1667, 0.1169], ["N", 0.3333, 0.5, 0.1169], ["N", 0.5, 0.8333, 0.1169], ["N", 0.5, 0.3333, 0.1169], ["N", 0.6667, 0.6667, 0.1169], ["N", 0.8333, 1.0, 0.1169], ["N", 0.6667, 0.1667, 0.1169], ["N", 0.8333, 0.5, 0.1169], ["N", 0.0, 0.8333, 0.1169], ["N", 1.0, 0.3333, 0.1169], ["Ga", 0.1667, 0.6667, 0.1561], ["Ga", 0.3333, 1.0, 0.1561], ["Ga", 0.1667, 0.1667, 0.1561], ["Ga", 0.3333, 0.5, 0.1561], ["Ga", 0.5, 0.8333, 0.1561], ["Ga", 0.5, 0.3333, 0.1561], ["Ga", 0.6667, 0.6667, 0.1561], ["Ga", 0.8333, 1.0, 0.1561], ["Ga", 0.6667, 0.1667, 0.1561], ["Ga", 0.8333, 0.5, 0.1561], ["Ga", 0.0, 0.8333, 0.1561], ["Ga", 1.0, 0.3333, 0.1561], ["N", 0.0, 0.5, 0.1689], ["N", 0.1667, 0.8333, 0.1689], ["N", 0.0, 0.0, 0.1689], ["N", 0.1667, 0.3333, 0.1689], ["N", 0.3333, 0.6667, 0.1689], ["N", 0.3333, 0.1667, 0.1689], ["N", 0.5, 0.5, 0.1689], ["N", 0.6667, 0.8333, 0.1689], ["N", 0.5, 0.0, 0.1689], ["N", 0.6667, 0.3333, 0.1689], ["N", 0.8333, 0.6667, 0.1689], ["N", 0.8333, 0.1667, 0.1689], ["Ga", 0.0, 0.5, 0.2081], ["Ga", 0.1667, 0.8333, 0.2081], ["Ga", 0.0, 0.0, 0.2081], ["Ga", 0.1667, 0.3333, 0.2081], ["Ga", 0.3333, 0.6667, 0.2081], ["Ga", 0.3333, 0.1667, 0.2081], ["Ga", 0.5, 0.5, 0.2081], ["Ga", 0.6667, 0.8333, 0.2081], ["Ga", 0.5, 0.0, 0.2081], ["Ga", 0.6667, 0.3333, 0.2081], ["Ga", 0.8333, 0.6667, 0.2081], ["Ga", 0.8333, 0.1667, 0.2081], ["N", 0.1667, 0.6667, 0.221], ["N", 0.3333, 1.0, 0.221], ["N", 0.1667, 0.1667, 0.221], ["N", 0.3333, 0.5, 0.221], ["N", 0.5, 0.8333, 0.221], ["N", 0.5, 0.3333, 0.221], ["N", 0.6667, 0.6667, 0.221], ["N", 0.8333, 1.0, 0.221], ["N", 0.6667, 0.1667, 0.221], ["N", 0.8333, 0.5, 0.221], ["N", 0.0, 0.8333, 0.221], ["N", 1.0, 0.3333, 0.221], ["H", 0.3333, 1.0, 0.2414], ["H", 0.1667, 0.1667, 0.2414], ["H", 0.3333, 0.5, 0.2414], ["H", 0.5, 0.8333, 0.2414], ["H", 0.6667, 0.6667, 0.2414], ["H", 0.6667, 0.1667, 0.2414], ["H", 0.8333, 0.5, 0.2414], ["H", 0.0, 0.8333, 0.2414], ["H", 1.0, 0.3333, 0.2414], ["O", 0.3755, 0.1943, 0.9648], ["P", 0.4976, 0.8362, 0.9539], ["O", 0.5677, 0.0997, 0.6531], ["O", 0.4934, 0.6626, 0.7973], ["O", 0.719, 0.9995, 0.6716], ["O", 0.3015, 0.223, 0.748], ["O", 0.172, 0.4381, 0.7335], ["O", 0.7311, 0.1536, 0.9165], ["O", 0.7029, 0.0606, 0.7202], ["O", 0.4122, 0.1117, 0.8652], ["O", 0.5838, 0.2388, 0.8262], ["O", 0.4868, 0.8355, 0.9226], ["P", 0.6018, 0.3443, 0.8031], ["P", 0.0169, 0.0332, 0.9361], ["O", 0.4519, 0.7363, 0.8769], ["O", 0.5459, 0.4554, 0.7477], ["O", 0.9748, 0.6539, 0.9254], ["O", 0.1374, 0.1407, 0.9213], ["P", 0.026, 0.8411, 0.6077], ["P", 0.7273, 0.1327, 0.8834], ["O", 0.8444, 0.247, 0.8088], ["P", 0.5104, 0.4478, 0.8412], ["O", 0.2357, 0.5238, 0.6569], ["P", 0.2834, 0.5805, 0.7275], ["O", 0.3702, 0.7041, 0.9646], ["O", 0.099, 0.8054, 0.6855], ["P", 0.096, 0.5762, 0.7899], ["P", 0.7782, 0.0786, 0.7504], ["Ca", 0.3965, 0.1716, 0.6582], ["O", 0.5076, 0.9727, 0.598], ["O", 0.1014, 0.6498, 0.6492], ["O", 0.2355, 0.6937, 0.7269], ["P", 0.3472, 0.4998, 0.6763], ["O", 0.6895, 0.9637, 0.7679], ["O", 0.2709, 0.2644, 0.6388], ["O", 0.9282, 0.1323, 0.7445], ["O", 0.5128, 0.8513, 0.6399], ["O", 0.4951, 0.3306, 0.9234], ["O", 0.1605, 0.8507, 0.5971], ["P", 0.5057, 0.8412, 0.608], ["O", 0.883, 0.053, 0.9285], ["O", 0.7354, 0.3828, 0.7877], ["O", 0.6678, 0.8146, 0.7102], ["O", 0.0397, 0.4974, 0.964], ["Ca", 0.1263, 0.2145, 0.7223], ["O", 0.2155, 0.5157, 0.9269], ["O", 0.4952, 0.9672, 0.9635], ["O", 0.8982, 0.7055, 0.5996], ["O", 0.6368, 0.8372, 0.5992], ["O", 0.691, 0.8264, 0.9004], ["P", 0.5688, 0.8387, 0.8954], ["P", 0.2334, 0.7993, 0.7487], ["O", 0.9749, 0.8819, 0.9283], ["P", 0.5037, 0.3291, 0.953], ["O", 0.3401, 0.4188, 0.7772], ["O", 0.406, 0.436, 0.6], ["P", 0.5447, 0.2298, 0.8579], ["P", 0.5708, 0.9743, 0.6611], ["O", 0.1167, 0.8306, 0.9625], ["O", 0.8586, 0.2445, 0.6003], ["O", 0.5026, 0.9023, 0.6891], ["O", 0.3042, 0.5906, 0.8392], ["P", 0.9218, 0.3874, 0.6132], ["O", 0.7717, 0.2238, 0.7585], ["P", 0.106, 0.4335, 0.9464], ["O", 0.1505, 0.2842, 0.5972], ["P", 0.8371, 0.3113, 0.7842], ["O", 0.1492, 0.3437, 0.9638], ["P", 0.3782, 0.5769, 0.7799], ["P", 0.0911, 0.51, 0.6619], ["O", 0.4016, 0.636, 0.7497], ["P", 0.4177, 0.3494, 0.7604], ["P", 0.2853, 0.2926, 0.6095], ["O", 0.8112, 0.4281, 0.6218], ["O", 0.06, 0.9909, 0.7077], ["O", 0.9775, 0.3157, 0.9281], ["O", 0.0343, 0.8316, 0.6396], ["O", 0.5753, 0.385, 0.8632], ["O", 0.4879, 0.4557, 0.964], ["O", 0.3711, 0.3421, 0.8331], ["O", 0.2879, 0.9107, 0.6491], ["O", 0.056, 0.5937, 0.8164], ["O", 0.6332, 0.8405, 0.9629], ["P", 0.1617, 0.9417, 0.7061], ["O", 0.3113, 0.1769, 0.5969], ["O", 0.8087, 0.1669, 0.9638], ["O", 0.372, 0.7085, 0.5996], ["O", 0.4781, 0.5615, 0.6618], ["O", 0.5934, 0.9827, 0.8821], ["O", 0.5724, 0.3613, 0.6376], ["O", 0.0333, 0.4779, 0.6887], ["O", 0.9943, 0.3922, 0.6405], ["O", 0.64, 0.3405, 0.9642], ["O", 0.2729, 0.3583, 0.6887], ["P", 0.6514, 0.3848, 0.6127], ["O", 0.1492, 0.8574, 0.7332], ["O", 0.0107, 0.9666, 0.6], ["O", 0.677, 0.2341, 0.8724], ["O", 0.8527, 0.7049, 0.964], ["O", 0.021, 0.0446, 0.9663], ["O", 0.3368, 0.477, 0.8821], ["O", 0.6107, 0.2569, 0.5947], ["O", 0.5376, 0.5905, 0.8517], ["O", 0.8599, 0.156, 0.8737], ["O", 0.3077, 0.0424, 0.6982], ["Ca", 0.3075, 0.3633, 0.9177], ["O", 0.4709, 0.2796, 0.786], ["P", 0.3865, 0.5865, 0.8612], ["P", 0.9809, 0.7544, 0.9448], ["P", 0.6547, 0.9317, 0.7015], ["O", 0.9758, 0.4434, 0.7738], ["O", 0.227, 0.5578, 0.7859], ["O", 0.6251, 0.481, 0.8175], ["O", 0.0308, 0.5051, 0.5961], ["P", 0.8518, 0.1718, 0.9352], ["O", 0.3673, 0.8983, 0.76], ["P", 0.1437, 0.8062, 0.6559], ["O", 0.3604, 0.6098, 0.7004], ["O", 0.6656, 0.4983, 0.5928], ["O", 0.1179, 0.6963, 0.7693]]}, "definitions": "The barrier for holes is the channel's valence edge less the insulator's, and that for electrons is the insulator's conduction edge less the channel's. By our own rule, the glass's valence edge passes over one filled level for every 20 anions, which in oxides usually puts it 0.2 to 0.7 eV under the highest, and with nitrogen can put it further. Its conduction edge passes over up to as many empty levels that are spread over fewer than ten atoms.", "run_times": ["r²SCAN and HSE06 on the channel's crystal (4 atoms): 11 s on 16 vCPUs (Intel Xeon).", "melt, quench and vibrations of the glass with PET-MAD, 6 runs (111 atoms): 1,485 to 1,646 s each on 4 vCPUs (Intel Xeon).", "r²SCAN relaxation of the glass in the DFT code, 6 runs (111 atoms): 611 to 1,165 s each on 16 vCPUs (Intel Xeon).", "levels of the glass in the DFT code, once with HSE06 and twice with dielectric-dependent PBE0, 6 runs (111 atoms): 354 to 525 s each on 16 vCPUs (Intel Xeon).", "melt and quench of the insulator on the channel with PET-MAD, 10 runs (288 atoms): 672 to 2,153 s each on 16 vCPUs (AMD EPYC, Intel Xeon).", "r²SCAN relaxation of the stack in the DFT code, 10 runs (378 atoms): 727 to 1,660 s each on 16 vCPUs (Intel Xeon)."]}